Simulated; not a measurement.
{"material": "amorphous Zr₀.₈Sr₀.₂O₁.₁N₀.₄₇ on GaN", "family": "amorphous insulators on GaN and silicon carbide", "design": {"channel": "GaN", "host": "Zr", "guest": "Sr", "share": 0.2, "nitrogen": 0.3}, "what": "one periodic stack of amorphous Zr₀.₈Sr₀.₂O₁.₁N₀.₄₇ and GaN(0001), with two interfaces", "formula": "Ga120Sr8Zr34H18N142O52", "method": "Quenched from the melt with the learned potential PET-MAD, and partly relaxed in r²SCAN with the channel's inner planes held. The barriers use this stack's line-up, HSE06 edges for the channel, and dielectric-dependent PBE0 edges for the vibrating glass. The channel is two mirrored halves, whose backs are capped with hydrogen and face each other across a gap.", "check_against_measurements": {"summary": "Barriers for holes were compared with 18 photoemission values from three groups, mostly of simple oxides on GaN. A change of insulator within one group's values was 0.63 eV off, against 1.03 eV for predicting no change, but among the metal oxides alone it was hardly better than predicting no change. Barriers for electrons failed the same check (1.6 eV off, no better than no change), and oxynitrides, the interface's own dipole and the other properties are unchecked.", "properties": {"barrier for holes": {"bar": "missed, with an error in a change of 0.63 eV, where 0.5 was allowed and predicting no change gives 1.03", "least_change_taken_as_resolved": "0.65 eV"}}, "failed": {"barrier for electrons": "an error in a change of 1.63 eV, against a bar of 0.50 and 1.60 for predicting no change"}}, "known_limit": "Against 12 measured cases on GaN and SiC, ten of this method's conduction edges were within about 0.8 eV, as often high as low. MgO's was about 3 eV too low, and that of an oxide of Al and Ti 1.5 eV too high. So a change in the barrier for electrons between insulators was no better than predicting none.", "caveats": ["By our own rule, a cell is partly crystallised if its cations' strongest Bragg peak is over half a perfect crystal's. Glassy ones have 0.15 to 0.4 of it, and some lie between.", "The hybrid's gaps of these glasses can miss those of real films by about 2 eV either way. Silica's is 9.9 eV against a measured 8.9 (Afanas'ev and Stesmans, 2000), and MgO's barriers on GaN are 2.3 eV for holes and 0.1 for electrons, against a measured 1.2 and 2.8 (Supardan and colleagues, 2019)."], "against_photoemission": "This very pair wasn't compared. In the check's ZrO₂ on GaN, the insulator's conduction edge over the channel's valence edge is 0.32 eV below one group's measured value, and the barrier for holes is 0.75 eV above one group's measured value. Nitrogen moves the valence edge, and this design may miss by another amount.", "quench_ps": 13.8, "partly_crystallised": false, "strongest_bragg_peak_of_the_cations": 0.234, "barriers_ev": {"electrons": 1.199, "holes": -0.347}, "r2scan_gap_at_one_k_point_ev": 1.43, "largest_force_left_ev_angstrom": 0.116, "structure_from_learned_potential": {"lattice_angstrom": [[9.567, 5.524, 0.0], [-9.567, 5.524, 0.0], [0.0, 0.0, 46.919]], "sites_fractional": [["Ga", 0.0024, 0.5001, 0.5946], ["Ga", 0.1699, 0.8324, 0.5968], ["Ga", 0.0033, 0.9988, 0.5978], ["Ga", 0.1729, 0.3306, 0.6009], ["Ga", 0.3321, 0.6596, 0.5966], ["Ga", 0.3376, 0.1666, 0.5994], ["Ga", 0.5022, 0.4992, 0.5981], ["Ga", 0.6692, 0.8329, 0.5968], ["Ga", 0.4981, 0.994, 0.597], ["Ga", 0.668, 0.3291, 0.5987], ["Ga", 0.8325, 0.6575, 0.6007], ["Ga", 0.8355, 0.1674, 0.5891], ["N", 0.1694, 0.6668, 0.583], ["N", 0.3351, 0.0007, 0.5841], ["N", 0.1698, 0.1648, 0.5851], ["N", 0.3341, 0.4953, 0.584], ["N", 0.4998, 0.829, 0.5841], ["N", 0.5036, 0.3326, 0.5848], ["N", 0.6708, 0.6653, 0.5849], ["N", 0.8372, 0.0002, 0.5837], ["N", 0.6647, 0.1608, 0.5834], ["N", 0.8322, 0.4951, 0.5836], ["N", 0.9987, 0.8283, 0.5852], ["N", 0.0065, 0.3319, 0.5838], ["Ga", 0.1677, 0.6676, 0.5418], ["Ga", 0.3331, 0.0008, 0.5425], ["Ga", 0.1677, 0.167, 0.5433], ["Ga", 0.3336, 0.499, 0.5427], ["Ga", 0.4997, 0.8326, 0.5424], ["Ga", 0.5001, 0.3333, 0.5431], ["Ga", 0.6674, 0.6655, 0.5431], ["Ga", 0.834, 0.9979, 0.5414], ["Ga", 0.6643, 0.1664, 0.5414], ["Ga", 0.8323, 0.5, 0.5425], ["Ga", 0.9991, 0.8317, 0.5432], ["Ga", 0.0036, 0.3351, 0.5416], ["N", 0.0, 0.5, 0.529], ["N", 0.1667, 0.8333, 0.529], ["N", 0.0, 0.0, 0.529], ["N", 0.1667, 0.3333, 0.529], ["N", 0.3333, 0.6667, 0.529], ["N", 0.3333, 0.1667, 0.529], ["N", 0.5, 0.5, 0.529], ["N", 0.6667, 0.8333, 0.529], ["N", 0.5, 0.0, 0.529], ["N", 0.6667, 0.3333, 0.529], ["N", 0.8333, 0.6667, 0.529], ["N", 0.8333, 0.1667, 0.529], ["Ga", 0.0, 0.5, 0.4873], ["Ga", 0.1667, 0.8333, 0.4873], ["Ga", 0.0, 0.0, 0.4873], ["Ga", 0.1667, 0.3333, 0.4873], ["Ga", 0.3333, 0.6667, 0.4873], ["Ga", 0.3333, 0.1667, 0.4873], ["Ga", 0.5, 0.5, 0.4873], ["Ga", 0.6667, 0.8333, 0.4873], ["Ga", 0.5, 0.0, 0.4873], ["Ga", 0.6667, 0.3333, 0.4873], ["Ga", 0.8333, 0.6667, 0.4873], ["Ga", 0.8333, 0.1667, 0.4873], ["N", 0.1667, 0.6667, 0.4736], ["N", 0.3333, 1.0, 0.4736], ["N", 0.1667, 0.1667, 0.4736], ["N", 0.3333, 0.5, 0.4736], ["N", 0.5, 0.8333, 0.4736], ["N", 0.5, 0.3333, 0.4736], ["N", 0.6667, 0.6667, 0.4736], ["N", 0.8333, 1.0, 0.4736], ["N", 0.6667, 0.1667, 0.4736], ["N", 0.8333, 0.5, 0.4736], ["N", 0.0, 0.8333, 0.4736], ["N", 1.0, 0.3333, 0.4736], ["Ga", 0.1667, 0.6667, 0.4319], ["Ga", 0.3333, 1.0, 0.4319], ["Ga", 0.1667, 0.1667, 0.4319], ["Ga", 0.3333, 0.5, 0.4319], ["Ga", 0.5, 0.8333, 0.4319], ["Ga", 0.5, 0.3333, 0.4319], ["Ga", 0.6667, 0.6667, 0.4319], ["Ga", 0.8333, 1.0, 0.4319], ["Ga", 0.6667, 0.1667, 0.4319], ["Ga", 0.8333, 0.5, 0.4319], ["Ga", 0.0, 0.8333, 0.4319], ["Ga", 1.0, 0.3333, 0.4319], ["N", 0.0, 0.5, 0.4183], ["N", 0.1667, 0.8333, 0.4183], ["N", 0.0, 0.0, 0.4183], ["N", 0.1667, 0.3333, 0.4183], ["N", 0.3333, 0.6667, 0.4183], ["N", 0.3333, 0.1667, 0.4183], ["N", 0.5, 0.5, 0.4183], ["N", 0.6667, 0.8333, 0.4183], ["N", 0.5, 0.0, 0.4183], ["N", 0.6667, 0.3333, 0.4183], ["N", 0.8333, 0.6667, 0.4183], ["N", 0.8333, 0.1667, 0.4183], ["Ga", 0.0, 0.5, 0.3766], ["Ga", 0.1667, 0.8333, 0.3766], ["Ga", 0.0, 0.0, 0.3766], ["Ga", 0.1667, 0.3333, 0.3766], ["Ga", 0.3333, 0.6667, 0.3766], ["Ga", 0.3333, 0.1667, 0.3766], ["Ga", 0.5, 0.5, 0.3766], ["Ga", 0.6667, 0.8333, 0.3766], ["Ga", 0.5, 0.0, 0.3766], ["Ga", 0.6667, 0.3333, 0.3766], ["Ga", 0.8333, 0.6667, 0.3766], ["Ga", 0.8333, 0.1667, 0.3766], ["N", 0.1667, 0.6667, 0.3629], ["N", 0.3333, 1.0, 0.3629], ["N", 0.1667, 0.1667, 0.3629], ["N", 0.3333, 0.5, 0.3629], ["N", 0.5, 0.8333, 0.3629], ["N", 0.5, 0.3333, 0.3629], ["N", 0.6667, 0.6667, 0.3629], ["N", 0.8333, 1.0, 0.3629], ["N", 0.6667, 0.1667, 0.3629], ["N", 0.8333, 0.5, 0.3629], ["N", 0.0, 0.8333, 0.3629], ["N", 1.0, 0.3333, 0.3629], ["H", 0.3333, 1.0, 0.3412], ["H", 0.1667, 0.1667, 0.3412], ["H", 0.3333, 0.5, 0.3412], ["H", 0.5, 0.8333, 0.3412], ["H", 0.6667, 0.6667, 0.3412], ["H", 0.6667, 0.1667, 0.3412], ["H", 0.8333, 0.5, 0.3412], ["H", 0.0, 0.8333, 0.3412], ["H", 1.0, 0.3333, 0.3412], ["Ga", 0.0014, 0.504, 0.9986], ["Ga", 0.1661, 0.8344, 0.0005], ["Ga", 0.003, 0.0041, 0.9984], ["Ga", 0.1648, 0.3339, 0.9987], ["Ga", 0.3356, 0.6697, 0.9993], ["Ga", 0.3376, 0.1777, 0.9972], ["Ga", 0.5002, 0.5034, 0.9964], ["Ga", 0.6746, 0.8399, 0.9999], ["Ga", 0.5012, 0.0029, 0.0074], ["Ga", 0.6637, 0.3351, 0.9982], ["Ga", 0.8329, 0.6662, 0.0103], ["Ga", 0.8345, 0.1674, 0.9992], ["N", 0.1685, 0.6689, 0.0132], ["N", 0.3334, 0.005, 0.013], ["N", 0.169, 0.1694, 0.0134], ["N", 0.3331, 0.5024, 0.0126], ["N", 0.5038, 0.8356, 0.0138], ["N", 0.5019, 0.3403, 0.0132], ["N", 0.6651, 0.668, 0.0139], ["N", 0.8371, 0.0032, 0.014], ["N", 0.6681, 0.1699, 0.0142], ["N", 0.8336, 0.4986, 0.0142], ["N", 0.0007, 0.8358, 0.0146], ["N", 0.0007, 0.3377, 0.0132], ["Ga", 0.1668, 0.6662, 0.055], ["Ga", 0.332, 0.0017, 0.0557], ["Ga", 0.1674, 0.1676, 0.0547], ["Ga", 0.3329, 0.4993, 0.0544], ["Ga", 0.5003, 0.8319, 0.0561], ["Ga", 0.5, 0.3344, 0.0544], ["Ga", 0.663, 0.6659, 0.0562], ["Ga", 0.8345, 0.0008, 0.0552], ["Ga", 0.6691, 0.1689, 0.056], ["Ga", 0.8335, 0.4967, 0.0563], ["Ga", 0.0023, 0.8366, 0.0566], ["Ga", 0.001, 0.3339, 0.0548], ["N", 0.0, 0.5, 0.069], ["N", 0.1667, 0.8333, 0.069], ["N", 0.0, 0.0, 0.069], ["N", 0.1667, 0.3333, 0.069], ["N", 0.3333, 0.6667, 0.069], ["N", 0.3333, 0.1667, 0.069], ["N", 0.5, 0.5, 0.069], ["N", 0.6667, 0.8333, 0.069], ["N", 0.5, 0.0, 0.069], ["N", 0.6667, 0.3333, 0.069], ["N", 0.8333, 0.6667, 0.069], ["N", 0.8333, 0.1667, 0.069], ["Ga", 0.0, 0.5, 0.1107], ["Ga", 0.1667, 0.8333, 0.1107], ["Ga", 0.0, 0.0, 0.1107], ["Ga", 0.1667, 0.3333, 0.1107], ["Ga", 0.3333, 0.6667, 0.1107], ["Ga", 0.3333, 0.1667, 0.1107], ["Ga", 0.5, 0.5, 0.1107], ["Ga", 0.6667, 0.8333, 0.1107], ["Ga", 0.5, 0.0, 0.1107], ["Ga", 0.6667, 0.3333, 0.1107], ["Ga", 0.8333, 0.6667, 0.1107], ["Ga", 0.8333, 0.1667, 0.1107], ["N", 0.1667, 0.6667, 0.1244], ["N", 0.3333, 1.0, 0.1244], ["N", 0.1667, 0.1667, 0.1244], ["N", 0.3333, 0.5, 0.1244], ["N", 0.5, 0.8333, 0.1244], ["N", 0.5, 0.3333, 0.1244], ["N", 0.6667, 0.6667, 0.1244], ["N", 0.8333, 1.0, 0.1244], ["N", 0.6667, 0.1667, 0.1244], ["N", 0.8333, 0.5, 0.1244], ["N", 0.0, 0.8333, 0.1244], ["N", 1.0, 0.3333, 0.1244], ["Ga", 0.1667, 0.6667, 0.1661], ["Ga", 0.3333, 1.0, 0.1661], ["Ga", 0.1667, 0.1667, 0.1661], ["Ga", 0.3333, 0.5, 0.1661], ["Ga", 0.5, 0.8333, 0.1661], ["Ga", 0.5, 0.3333, 0.1661], ["Ga", 0.6667, 0.6667, 0.1661], ["Ga", 0.8333, 1.0, 0.1661], ["Ga", 0.6667, 0.1667, 0.1661], ["Ga", 0.8333, 0.5, 0.1661], ["Ga", 0.0, 0.8333, 0.1661], ["Ga", 1.0, 0.3333, 0.1661], ["N", 0.0, 0.5, 0.1797], ["N", 0.1667, 0.8333, 0.1797], ["N", 0.0, 0.0, 0.1797], ["N", 0.1667, 0.3333, 0.1797], ["N", 0.3333, 0.6667, 0.1797], ["N", 0.3333, 0.1667, 0.1797], ["N", 0.5, 0.5, 0.1797], ["N", 0.6667, 0.8333, 0.1797], ["N", 0.5, 0.0, 0.1797], ["N", 0.6667, 0.3333, 0.1797], ["N", 0.8333, 0.6667, 0.1797], ["N", 0.8333, 0.1667, 0.1797], ["Ga", 0.0, 0.5, 0.2214], ["Ga", 0.1667, 0.8333, 0.2214], ["Ga", 0.0, 0.0, 0.2214], ["Ga", 0.1667, 0.3333, 0.2214], ["Ga", 0.3333, 0.6667, 0.2214], ["Ga", 0.3333, 0.1667, 0.2214], ["Ga", 0.5, 0.5, 0.2214], ["Ga", 0.6667, 0.8333, 0.2214], ["Ga", 0.5, 0.0, 0.2214], ["Ga", 0.6667, 0.3333, 0.2214], ["Ga", 0.8333, 0.6667, 0.2214], ["Ga", 0.8333, 0.1667, 0.2214], ["N", 0.1667, 0.6667, 0.2351], ["N", 0.3333, 1.0, 0.2351], ["N", 0.1667, 0.1667, 0.2351], ["N", 0.3333, 0.5, 0.2351], ["N", 0.5, 0.8333, 0.2351], ["N", 0.5, 0.3333, 0.2351], ["N", 0.6667, 0.6667, 0.2351], ["N", 0.8333, 1.0, 0.2351], ["N", 0.6667, 0.1667, 0.2351], ["N", 0.8333, 0.5, 0.2351], ["N", 0.0, 0.8333, 0.2351], ["N", 1.0, 0.3333, 0.2351], ["H", 0.3333, 1.0, 0.2568], ["H", 0.1667, 0.1667, 0.2568], ["H", 0.3333, 0.5, 0.2568], ["H", 0.5, 0.8333, 0.2568], ["H", 0.6667, 0.6667, 0.2568], ["H", 0.6667, 0.1667, 0.2568], ["H", 0.8333, 0.5, 0.2568], ["H", 0.0, 0.8333, 0.2568], ["H", 1.0, 0.3333, 0.2568], ["O", 0.8887, 0.8902, 0.8482], ["Zr", 0.5441, 0.1559, 0.773], ["Zr", 0.1297, 0.4633, 0.6619], ["Zr", 0.8416, 0.3295, 0.94], ["Zr", 0.8375, 0.454, 0.6597], ["O", 0.6759, 0.7008, 0.9061], ["N", 0.845, 0.1722, 0.9597], ["O", 0.2039, 0.2369, 0.6984], ["O", 0.7441, 0.4125, 0.6986], ["O", 0.9225, 0.0706, 0.7935], ["O", 0.6819, 0.8271, 0.9609], ["O", 0.1447, 0.6624, 0.6809], ["O", 0.0189, 0.702, 0.7398], ["O", 1.0, 0.3278, 0.9089], ["O", 0.531, 0.8345, 0.9023], ["Zr", 0.2588, 0.9593, 0.8131], ["O", 0.9927, 0.9851, 0.6372], ["N", 0.9038, 0.1333, 0.7254], ["Zr", 0.5254, 0.2238, 0.9285], ["O", 0.2777, 0.1538, 0.8027], ["Zr", 0.5348, 0.1504, 0.6646], ["N", 0.1864, 0.3336, 0.6412], ["O", 0.4612, 0.2509, 0.6904], ["Zr", 0.5417, 0.5443, 0.8826], ["Zr", 0.5367, 0.9378, 0.7155], ["O", 0.5038, 0.5134, 0.6925], ["O", 0.1763, 0.314, 0.7635], ["N", 0.7846, 0.6398, 0.7963], ["N", 0.4394, 0.2405, 0.7496], ["Zr", 0.6957, 0.8677, 0.8757], ["Sr", 0.2576, 0.0539, 0.7199], ["O", 0.3396, 0.7396, 0.734], ["O", 0.7372, 0.5954, 0.7398], ["Sr", 0.0248, 0.3175, 0.8064], ["O", 0.4717, 0.4945, 0.7465], ["N", 0.4898, 0.5247, 0.9566], ["Zr", 0.3503, 0.3164, 0.7766], ["N", 0.996, 0.441, 0.7443], ["Zr", 0.1911, 0.0036, 0.9368], ["O", 0.2353, 0.501, 0.7044], ["Zr", 0.0976, 0.301, 0.7245], ["N", 0.8794, 0.0345, 0.8966], ["Zr", 0.3314, 0.3599, 0.9353], ["N", 0.0615, 0.8668, 0.9033], ["O", 0.9911, 0.5164, 0.959], ["Zr", 0.573, 0.4008, 0.7222], ["Zr", 0.61, 0.64, 0.778], ["O", 0.7968, 0.799, 0.6857], ["Zr", 0.8792, 0.531, 0.7645], ["O", 0.0044, 0.4889, 0.6334], ["Zr", 0.9834, 0.1389, 0.936], ["O", 0.6808, 0.8486, 0.6354], ["O", 0.4721, 0.3401, 0.9034], ["Zr", 0.8959, 0.8694, 0.8064], ["O", 0.3582, 0.7056, 0.9603], ["O", 0.3266, 0.828, 0.8314], ["O", 0.3632, 0.9808, 0.7759], ["O", 0.3631, 0.1862, 0.6389], ["Sr", 0.3757, 0.2604, 0.8495], ["O", 0.3773, 0.0195, 0.9199], ["O", 0.4232, 0.6263, 0.7892], ["N", 0.4966, 0.7693, 0.6846], ["Zr", 0.1381, 0.6222, 0.7231], ["Zr", 0.3315, 0.8067, 0.6605], ["O", 0.6245, 0.7996, 0.7378], ["Sr", 0.452, 0.976, 0.8761], ["O", 0.9489, 0.3453, 0.8542], ["N", 0.681, 0.3008, 0.6379], ["O", 0.5129, 0.4434, 0.8026], ["O", 0.0623, 0.8263, 0.8078], ["Zr", 0.0019, 0.8285, 0.6554], ["N", 0.3517, 0.1956, 0.9571], ["Zr", 0.7931, 0.9977, 0.7597], ["O", 0.2488, 0.0208, 0.8543], ["Zr", 0.801, 0.2614, 0.7202], ["O", 0.677, 0.0211, 0.8569], ["N", 0.0106, 0.9961, 0.9587], ["N", 0.6522, 0.0741, 0.7505], ["O", 0.8904, 0.4692, 0.8047], ["Zr", 0.055, 0.0097, 0.8779], ["Sr", 0.1774, 0.6847, 0.9311], ["Zr", 0.8868, 0.7781, 0.7228], ["O", 0.0569, 0.8729, 0.6959], ["O", 0.1763, 0.8384, 0.6369], ["Sr", 0.0564, 0.6287, 0.8407], ["O", 0.3815, 0.9551, 0.6932], ["Sr", 0.8681, 0.0693, 0.6701], ["O", 0.1457, 0.2298, 0.8556], ["Zr", 0.3482, 0.3291, 0.6639], ["O", 0.4989, 0.5093, 0.6378], ["N", 0.3438, 0.4967, 0.9], ["Zr", 0.1565, 0.3927, 0.8748], ["Zr", 0.4385, 0.6294, 0.7203], ["O", 0.1668, 0.1599, 0.9112], ["O", 0.646, 0.467, 0.8577], ["N", 0.6731, 0.3282, 0.9591], ["Zr", 0.6149, 0.6932, 0.6628], ["O", 0.7033, 0.8357, 0.7927], ["N", 0.8404, 0.6384, 0.6417], ["Zr", 0.3985, 0.6832, 0.8274], ["O", 0.585, 0.2365, 0.8123], ["O", 0.149, 0.8329, 0.9618], ["Sr", 0.8572, 0.7562, 0.9401], ["O", 0.9225, 0.9013, 0.7543], ["Zr", 0.823, 0.1918, 0.88], ["Zr", 0.6928, 0.4503, 0.819], ["O", 0.1574, 0.3196, 0.9587], ["N", 0.5548, 0.6844, 0.8519], ["O", 0.4723, 0.9797, 0.6366], ["N", 0.6965, 0.2315, 0.9044], ["O", 0.3068, 0.6479, 0.6359], ["N", 0.9544, 0.3475, 0.6846], ["Zr", 0.5156, 0.7095, 0.9375], ["N", 0.2158, 0.5278, 0.8407], ["O", 0.7095, 0.3493, 0.7519], ["N", 0.6624, 0.1077, 0.69]]}, "structure_after_r2scan": {"lattice_angstrom": [[9.567, 5.524, 0.0], [-9.567, 5.524, 0.0], [0.0, 0.0, 46.919]], "sites_fractional": [["Ga", 0.9998, 0.4995, 0.5951], ["Ga", 0.1672, 0.8329, 0.5973], ["Ga", 0.0003, 0.9988, 0.5982], ["Ga", 0.1707, 0.3308, 0.6014], ["Ga", 0.3295, 0.6597, 0.5973], ["Ga", 0.3345, 0.1663, 0.5996], ["Ga", 0.4996, 0.4991, 0.5986], ["Ga", 0.6662, 0.8322, 0.5972], ["Ga", 0.4949, 0.9935, 0.5977], ["Ga", 0.665, 0.3283, 0.5991], ["Ga", 0.83, 0.6566, 0.601], ["Ga", 0.833, 0.1672, 0.5899], ["N", 0.1669, 0.667, 0.5833], ["N", 0.3328, 0.0007, 0.5842], ["N", 0.1672, 0.1646, 0.5852], ["N", 0.3322, 0.496, 0.5842], ["N", 0.4971, 0.829, 0.5842], ["N", 0.5009, 0.3326, 0.5849], ["N", 0.6685, 0.665, 0.585], ["N", 0.8343, 0.9997, 0.5838], ["N", 0.6618, 0.1598, 0.5836], ["N", 0.8299, 0.4942, 0.5837], ["N", 0.9964, 0.8285, 0.5852], ["N", 0.004, 0.3316, 0.5839], ["Ga", 0.1676, 0.6678, 0.5422], ["Ga", 0.3329, 0.0008, 0.5428], ["Ga", 0.1675, 0.1671, 0.5436], ["Ga", 0.3334, 0.4992, 0.543], ["Ga", 0.4993, 0.8326, 0.5428], ["Ga", 0.4999, 0.3334, 0.5434], ["Ga", 0.6672, 0.6654, 0.5434], ["Ga", 0.8338, 0.9981, 0.5418], ["Ga", 0.664, 0.1662, 0.5418], ["Ga", 0.8321, 0.4999, 0.5427], ["Ga", 0.9989, 0.8317, 0.5434], ["Ga", 0.0034, 0.335, 0.5419], ["N", 0.0, 0.5, 0.529], ["N", 0.1667, 0.8333, 0.529], ["N", 0.0, 0.0, 0.529], ["N", 0.1667, 0.3333, 0.529], ["N", 0.3333, 0.6667, 0.529], ["N", 0.3333, 0.1667, 0.529], ["N", 0.5, 0.5, 0.529], ["N", 0.6667, 0.8333, 0.529], ["N", 0.5, 0.0, 0.529], ["N", 0.6667, 0.3333, 0.529], ["N", 0.8333, 0.6667, 0.529], ["N", 0.8333, 0.1667, 0.529], ["Ga", 0.0, 0.5, 0.4873], ["Ga", 0.1667, 0.8333, 0.4873], ["Ga", 0.0, 0.0, 0.4873], ["Ga", 0.1667, 0.3333, 0.4873], ["Ga", 0.3333, 0.6667, 0.4873], ["Ga", 0.3333, 0.1667, 0.4873], ["Ga", 0.5, 0.5, 0.4873], ["Ga", 0.6667, 0.8333, 0.4873], ["Ga", 0.5, 0.0, 0.4873], ["Ga", 0.6667, 0.3333, 0.4873], ["Ga", 0.8333, 0.6667, 0.4873], ["Ga", 0.8333, 0.1667, 0.4873], ["N", 0.1667, 0.6667, 0.4736], ["N", 0.3333, 1.0, 0.4736], ["N", 0.1667, 0.1667, 0.4736], ["N", 0.3333, 0.5, 0.4736], ["N", 0.5, 0.8333, 0.4736], ["N", 0.5, 0.3333, 0.4736], ["N", 0.6667, 0.6667, 0.4736], ["N", 0.8333, 1.0, 0.4736], ["N", 0.6667, 0.1667, 0.4736], ["N", 0.8333, 0.5, 0.4736], ["N", 0.0, 0.8333, 0.4736], ["N", 1.0, 0.3333, 0.4736], ["Ga", 0.1667, 0.6667, 0.4319], ["Ga", 0.3333, 1.0, 0.4319], ["Ga", 0.1667, 0.1667, 0.4319], ["Ga", 0.3333, 0.5, 0.4319], ["Ga", 0.5, 0.8333, 0.4319], ["Ga", 0.5, 0.3333, 0.4319], ["Ga", 0.6667, 0.6667, 0.4319], ["Ga", 0.8333, 1.0, 0.4319], ["Ga", 0.6667, 0.1667, 0.4319], ["Ga", 0.8333, 0.5, 0.4319], ["Ga", 0.0, 0.8333, 0.4319], ["Ga", 1.0, 0.3333, 0.4319], ["N", 0.0, 0.5, 0.4183], ["N", 0.1667, 0.8333, 0.4183], ["N", 0.0, 0.0, 0.4183], ["N", 0.1667, 0.3333, 0.4183], ["N", 0.3333, 0.6667, 0.4183], ["N", 0.3333, 0.1667, 0.4183], ["N", 0.5, 0.5, 0.4183], ["N", 0.6667, 0.8333, 0.4183], ["N", 0.5, 0.0, 0.4183], ["N", 0.6667, 0.3333, 0.4183], ["N", 0.8333, 0.6667, 0.4183], ["N", 0.8333, 0.1667, 0.4183], ["Ga", 0.0, 0.5, 0.3766], ["Ga", 0.1667, 0.8333, 0.3766], ["Ga", 0.0, 0.0, 0.3766], ["Ga", 0.1667, 0.3333, 0.3766], ["Ga", 0.3333, 0.6667, 0.3766], ["Ga", 0.3333, 0.1667, 0.3766], ["Ga", 0.5, 0.5, 0.3766], ["Ga", 0.6667, 0.8333, 0.3766], ["Ga", 0.5, 0.0, 0.3766], ["Ga", 0.6667, 0.3333, 0.3766], ["Ga", 0.8333, 0.6667, 0.3766], ["Ga", 0.8333, 0.1667, 0.3766], ["N", 0.1667, 0.6667, 0.3629], ["N", 0.3333, 1.0, 0.3629], ["N", 0.1667, 0.1667, 0.3629], ["N", 0.3333, 0.5, 0.3629], ["N", 0.5, 0.8333, 0.3629], ["N", 0.5, 0.3333, 0.3629], ["N", 0.6667, 0.6667, 0.3629], ["N", 0.8333, 1.0, 0.3629], ["N", 0.6667, 0.1667, 0.3629], ["N", 0.8333, 0.5, 0.3629], ["N", 0.0, 0.8333, 0.3629], ["N", 1.0, 0.3333, 0.3629], ["H", 0.3333, 1.0, 0.3412], ["H", 0.1667, 0.1667, 0.3412], ["H", 0.3333, 0.5, 0.3412], ["H", 0.5, 0.8333, 0.3412], ["H", 0.6667, 0.6667, 0.3412], ["H", 0.6667, 0.1667, 0.3412], ["H", 0.8333, 0.5, 0.3412], ["H", 0.0, 0.8333, 0.3412], ["H", 1.0, 0.3333, 0.3412], ["Ga", 0.0025, 0.504, 0.9986], ["Ga", 0.1669, 0.8347, 0.0003], ["Ga", 0.0034, 0.0042, 0.9982], ["Ga", 0.1651, 0.3334, 0.9989], ["Ga", 0.3361, 0.6698, 0.9992], ["Ga", 0.3379, 0.1778, 0.9969], ["Ga", 0.4993, 0.503, 0.9962], ["Ga", 0.6748, 0.8397, 0.9996], ["Ga", 0.5017, 0.0029, 0.0068], ["Ga", 0.6643, 0.3354, 0.998], ["Ga", 0.8335, 0.6661, 0.0099], ["Ga", 0.8353, 0.1678, 0.9991], ["N", 0.1693, 0.6693, 0.0132], ["N", 0.3342, 0.0049, 0.0131], ["N", 0.1694, 0.1694, 0.0135], ["N", 0.3327, 0.5024, 0.0128], ["N", 0.5045, 0.8359, 0.0138], ["N", 0.5027, 0.3404, 0.0132], ["N", 0.6659, 0.668, 0.0138], ["N", 0.8372, 0.0031, 0.0141], ["N", 0.6685, 0.1699, 0.0141], ["N", 0.8348, 0.4991, 0.0142], ["N", 0.0013, 0.8356, 0.0146], ["N", 0.0015, 0.3381, 0.0134], ["Ga", 0.1669, 0.6662, 0.0548], ["Ga", 0.3323, 0.0019, 0.0553], ["Ga", 0.1675, 0.1677, 0.0545], ["Ga", 0.3327, 0.4992, 0.0542], ["Ga", 0.5003, 0.8321, 0.0557], ["Ga", 0.4999, 0.3344, 0.0542], ["Ga", 0.663, 0.6659, 0.0558], ["Ga", 0.8345, 0.0009, 0.0549], ["Ga", 0.669, 0.1688, 0.0556], ["Ga", 0.8336, 0.4968, 0.056], ["Ga", 0.0023, 0.8366, 0.0562], ["Ga", 0.0012, 0.334, 0.0546], ["N", 0.0, 0.5, 0.069], ["N", 0.1667, 0.8333, 0.069], ["N", 0.0, 0.0, 0.069], ["N", 0.1667, 0.3333, 0.069], ["N", 0.3333, 0.6667, 0.069], ["N", 0.3333, 0.1667, 0.069], ["N", 0.5, 0.5, 0.069], ["N", 0.6667, 0.8333, 0.069], ["N", 0.5, 0.0, 0.069], ["N", 0.6667, 0.3333, 0.069], ["N", 0.8333, 0.6667, 0.069], ["N", 0.8333, 0.1667, 0.069], ["Ga", 0.0, 0.5, 0.1107], ["Ga", 0.1667, 0.8333, 0.1107], ["Ga", 0.0, 0.0, 0.1107], ["Ga", 0.1667, 0.3333, 0.1107], ["Ga", 0.3333, 0.6667, 0.1107], ["Ga", 0.3333, 0.1667, 0.1107], ["Ga", 0.5, 0.5, 0.1107], ["Ga", 0.6667, 0.8333, 0.1107], ["Ga", 0.5, 0.0, 0.1107], ["Ga", 0.6667, 0.3333, 0.1107], ["Ga", 0.8333, 0.6667, 0.1107], ["Ga", 0.8333, 0.1667, 0.1107], ["N", 0.1667, 0.6667, 0.1244], ["N", 0.3333, 1.0, 0.1244], ["N", 0.1667, 0.1667, 0.1244], ["N", 0.3333, 0.5, 0.1244], ["N", 0.5, 0.8333, 0.1244], ["N", 0.5, 0.3333, 0.1244], ["N", 0.6667, 0.6667, 0.1244], ["N", 0.8333, 1.0, 0.1244], ["N", 0.6667, 0.1667, 0.1244], ["N", 0.8333, 0.5, 0.1244], ["N", 0.0, 0.8333, 0.1244], ["N", 1.0, 0.3333, 0.1244], ["Ga", 0.1667, 0.6667, 0.1661], ["Ga", 0.3333, 1.0, 0.1661], ["Ga", 0.1667, 0.1667, 0.1661], ["Ga", 0.3333, 0.5, 0.1661], ["Ga", 0.5, 0.8333, 0.1661], ["Ga", 0.5, 0.3333, 0.1661], ["Ga", 0.6667, 0.6667, 0.1661], ["Ga", 0.8333, 1.0, 0.1661], ["Ga", 0.6667, 0.1667, 0.1661], ["Ga", 0.8333, 0.5, 0.1661], ["Ga", 0.0, 0.8333, 0.1661], ["Ga", 1.0, 0.3333, 0.1661], ["N", 0.0, 0.5, 0.1797], ["N", 0.1667, 0.8333, 0.1797], ["N", 0.0, 0.0, 0.1797], ["N", 0.1667, 0.3333, 0.1797], ["N", 0.3333, 0.6667, 0.1797], ["N", 0.3333, 0.1667, 0.1797], ["N", 0.5, 0.5, 0.1797], ["N", 0.6667, 0.8333, 0.1797], ["N", 0.5, 0.0, 0.1797], ["N", 0.6667, 0.3333, 0.1797], ["N", 0.8333, 0.6667, 0.1797], ["N", 0.8333, 0.1667, 0.1797], ["Ga", 0.0, 0.5, 0.2214], ["Ga", 0.1667, 0.8333, 0.2214], ["Ga", 0.0, 0.0, 0.2214], ["Ga", 0.1667, 0.3333, 0.2214], ["Ga", 0.3333, 0.6667, 0.2214], ["Ga", 0.3333, 0.1667, 0.2214], ["Ga", 0.5, 0.5, 0.2214], ["Ga", 0.6667, 0.8333, 0.2214], ["Ga", 0.5, 0.0, 0.2214], ["Ga", 0.6667, 0.3333, 0.2214], ["Ga", 0.8333, 0.6667, 0.2214], ["Ga", 0.8333, 0.1667, 0.2214], ["N", 0.1667, 0.6667, 0.2351], ["N", 0.3333, 1.0, 0.2351], ["N", 0.1667, 0.1667, 0.2351], ["N", 0.3333, 0.5, 0.2351], ["N", 0.5, 0.8333, 0.2351], ["N", 0.5, 0.3333, 0.2351], ["N", 0.6667, 0.6667, 0.2351], ["N", 0.8333, 1.0, 0.2351], ["N", 0.6667, 0.1667, 0.2351], ["N", 0.8333, 0.5, 0.2351], ["N", 0.0, 0.8333, 0.2351], ["N", 1.0, 0.3333, 0.2351], ["H", 0.3333, 1.0, 0.2568], ["H", 0.1667, 0.1667, 0.2568], ["H", 0.3333, 0.5, 0.2568], ["H", 0.5, 0.8333, 0.2568], ["H", 0.6667, 0.6667, 0.2568], ["H", 0.6667, 0.1667, 0.2568], ["H", 0.8333, 0.5, 0.2568], ["H", 0.0, 0.8333, 0.2568], ["H", 1.0, 0.3333, 0.2568], ["O", 0.8824, 0.8881, 0.8483], ["Zr", 0.5346, 0.1562, 0.7733], ["Zr", 0.1227, 0.461, 0.6625], ["Zr", 0.8421, 0.3306, 0.94], ["Zr", 0.8317, 0.4527, 0.6598], ["O", 0.6705, 0.6988, 0.9056], ["N", 0.8457, 0.1732, 0.9599], ["O", 0.1976, 0.2399, 0.6987], ["O", 0.7367, 0.4109, 0.6984], ["O", 0.9101, 0.0687, 0.7947], ["O", 0.6804, 0.8259, 0.9609], ["O", 0.1349, 0.6616, 0.6806], ["O", 0.0102, 0.7029, 0.7398], ["O", 0.9983, 0.3257, 0.909], ["O", 0.5281, 0.8347, 0.9024], ["Zr", 0.2539, 0.9594, 0.8133], ["O", 0.986, 0.9832, 0.6373], ["N", 0.8955, 0.1335, 0.7265], ["Zr", 0.525, 0.2244, 0.9282], ["O", 0.2711, 0.1535, 0.8024], ["Zr", 0.5285, 0.1488, 0.6652], ["N", 0.1797, 0.3322, 0.6415], ["O", 0.4518, 0.2483, 0.6906], ["Zr", 0.5366, 0.5443, 0.8819], ["Zr", 0.5283, 0.9367, 0.7164], ["O", 0.4947, 0.5131, 0.6929], ["O", 0.1661, 0.3119, 0.7637], ["N", 0.7794, 0.6371, 0.7968], ["N", 0.4309, 0.2409, 0.7495], ["Zr", 0.6939, 0.8676, 0.8752], ["Sr", 0.2483, 0.0535, 0.7203], ["O", 0.3316, 0.7399, 0.7348], ["O", 0.7297, 0.5954, 0.7402], ["Sr", 0.0151, 0.3183, 0.8058], ["O", 0.4644, 0.4939, 0.7466], ["N", 0.4857, 0.5238, 0.957], ["Zr", 0.3416, 0.3175, 0.7766], ["N", 0.9892, 0.4427, 0.7441], ["Zr", 0.1918, 0.0028, 0.9362], ["O", 0.2267, 0.5036, 0.7051], ["Zr", 0.0884, 0.3019, 0.7249], ["N", 0.8776, 0.032, 0.897], ["Zr", 0.3302, 0.3587, 0.9353], ["N", 0.0587, 0.8653, 0.9033], ["O", 0.9944, 0.5171, 0.9593], ["Zr", 0.5649, 0.4005, 0.7222], ["Zr", 0.6036, 0.6358, 0.7787], ["O", 0.7875, 0.7957, 0.6855], ["Zr", 0.8705, 0.5318, 0.7646], ["O", 0.9989, 0.4854, 0.6337], ["Zr", 0.9811, 0.1353, 0.936], ["O", 0.6736, 0.8474, 0.6356], ["O", 0.4697, 0.3387, 0.9033], ["Zr", 0.8891, 0.8668, 0.8064], ["O", 0.3592, 0.7083, 0.9606], ["O", 0.3213, 0.8286, 0.8314], ["O", 0.3557, 0.98, 0.7755], ["O", 0.3559, 0.185, 0.6389], ["Sr", 0.3718, 0.2614, 0.8489], ["O", 0.378, 0.0198, 0.9197], ["O", 0.4135, 0.6148, 0.7897], ["N", 0.4866, 0.7685, 0.6853], ["Zr", 0.13, 0.6249, 0.7232], ["Zr", 0.3243, 0.8058, 0.6612], ["O", 0.615, 0.8013, 0.7381], ["Sr", 0.4507, 0.9769, 0.8757], ["O", 0.9462, 0.3507, 0.8548], ["N", 0.6754, 0.299, 0.6382], ["O", 0.5074, 0.4379, 0.803], ["O", 0.057, 0.8268, 0.8087], ["Zr", 0.9956, 0.8281, 0.6559], ["N", 0.3524, 0.1943, 0.9571], ["Zr", 0.7829, 0.9967, 0.7608], ["O", 0.2461, 0.0228, 0.8543], ["Zr", 0.7915, 0.2597, 0.721], ["O", 0.6767, 0.0232, 0.8574], ["N", 0.0101, 0.9942, 0.9588], ["N", 0.6451, 0.0767, 0.7508], ["O", 0.8841, 0.4663, 0.8044], ["Zr", 0.0519, 0.0081, 0.8777], ["Sr", 0.1799, 0.687, 0.9304], ["Zr", 0.8777, 0.7789, 0.7231], ["O", 0.0482, 0.8731, 0.6963], ["O", 0.1704, 0.8395, 0.6371], ["Sr", 0.0486, 0.6264, 0.8407], ["O", 0.3732, 0.9547, 0.6935], ["Sr", 0.8606, 0.0686, 0.6712], ["O", 0.1426, 0.2304, 0.8565], ["Zr", 0.3418, 0.3277, 0.6641], ["O", 0.494, 0.5087, 0.638], ["N", 0.3399, 0.4957, 0.9009], ["Zr", 0.1541, 0.3949, 0.8747], ["Zr", 0.429, 0.6289, 0.7213], ["O", 0.1639, 0.1557, 0.9116], ["O", 0.6435, 0.4654, 0.8579], ["N", 0.6756, 0.3329, 0.9589], ["Zr", 0.6032, 0.6927, 0.6634], ["O", 0.6939, 0.831, 0.7931], ["N", 0.8395, 0.6364, 0.6416], ["Zr", 0.3929, 0.6836, 0.8271], ["O", 0.5758, 0.2291, 0.8133], ["O", 0.1532, 0.8351, 0.9619], ["Sr", 0.8559, 0.756, 0.9385], ["O", 0.913, 0.9002, 0.755], ["Zr", 0.8226, 0.1924, 0.88], ["Zr", 0.6865, 0.4453, 0.8192], ["O", 0.1578, 0.3171, 0.9594], ["N", 0.549, 0.6844, 0.8517], ["O", 0.4664, 0.979, 0.637], ["N", 0.6972, 0.2303, 0.9052], ["O", 0.3045, 0.6489, 0.6364], ["N", 0.9473, 0.3429, 0.6849], ["Zr", 0.5146, 0.7104, 0.9371], ["N", 0.2107, 0.5289, 0.8407], ["O", 0.7012, 0.3487, 0.7521], ["N", 0.6536, 0.1058, 0.6906]]}, "definitions": "The barrier for holes is the channel's valence edge less the insulator's, and that for electrons is the insulator's conduction edge less the channel's. By our own rule, the glass's valence edge passes over one filled level for every 20 anions, which in oxides usually puts it 0.2 to 0.7 eV under the highest, and with nitrogen can put it further. Its conduction edge passes over up to as many empty levels that are spread over fewer than ten atoms.", "run_times": ["r²SCAN and HSE06 on the channel's crystal (4 atoms): 11 s on 16 vCPUs (Intel Xeon).", "melt, quench and vibrations of the glass with PET-MAD, 6 runs (103 atoms): 881 to 2,133 s each on 4 vCPUs (AMD EPYC, Intel Xeon).", "r²SCAN relaxation of the glass in the DFT code, 6 runs (103 atoms): 178 to 1,825 s each on 16 vCPUs (AMD EPYC).", "levels of the glass in the DFT code, once with HSE06 and twice with dielectric-dependent PBE0, 6 runs (103 atoms): 225 to 472 s each on 16 vCPUs (AMD EPYC, Intel Xeon).", "melt and quench of the insulator on the channel with PET-MAD, 10 runs (284 atoms): 1,249 to 4,501 s each on 16 vCPUs (AMD EPYC).", "r²SCAN relaxation of the stack in the DFT code, 10 runs (374 atoms): 366 to 1,311 s each on 16 vCPUs (AMD EPYC, Intel Xeon)."]}